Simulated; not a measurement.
{"formula": "Ca2Zn7In", "space_group": "P-4m2", "property": "plasma frequency and Fermi velocity", "method": {"name": "r²SCAN", "program": "The DFT code and BoltzTraP2 26.3.1", "known_error": "In our tests on 28 metals, its plasma frequencies missed the measured ones by 13% in the median and were mostly too high, most of all in the magnets Fe and FeSn, at 1.7 and 2.6 times the measured."}, "notes": ["BoltzTraP2 interpolated the bands from 693 irreducible k-points. The sums over the Fermi surface are at 300 K, without spin–orbit coupling. The plasma frequency is Drude's, unscreened. All electrons are taken to have one mean free path λ, which isn't calculated. Correlations that make electrons heavier are left out."], "structure": {"cell": {"a": 4.231, "c": 10.879}, "sites": [["Ca", "2g", 0, 0.5, 0.2389], ["Zn", "1a", 0, 0, 0], ["Zn", "1b", 0.5, 0.5, 0], ["Zn", "1c", 0.5, 0.5, 0.5], ["Zn", "2g", 0, 0.5, 0.6492], ["Zn", "2g", 0, 0.5, 0.8741], ["In", "1d", 0, 0, 0.5]], "relaxed_in": "r²SCAN", "starting_structure": "a calculated one from the Alexandria database"}, "values": {"plasma_frequency_eV": 6.41, "rms_fermi_velocity_1e5_m_per_s": 8.64, "resistivity_times_mean_free_path_1e-16_ohm_m2": 10.8, "lowest_plasma_frequency_eV": 5.84, "highest_plasma_frequency_eV": 6.68, "resistivity_times_mean_free_path_along_best_axis_1e-16_ohm_m2": 9.64, "resistivity_times_mean_free_path_along_worst_axis_1e-16_ohm_m2": 14.0}, "ground_state": {"method": "r²SCAN", "program": "dft", "energy_above_hull_meV_per_atom": 48, "magnetic_order": "none"}, "notes_on_the_results": {"notes": ["The plasma frequency is 6.68 eV in the ab plane and 5.84 along c, with a root mean square of 6.41. On their own k-mesh, these sums have 0.41 states per eV and atom at the Fermi level.", "The resistivity times λ is 9.64 × 10⁻¹⁶ Ω m² in the ab plane and 14.0 along c, with a harmonic mean of 10.8."]}, "run_times": {"this_property": ["r²SCAN single point with band energies (10 atoms, 256 k-points, bands at 50 k-points): 29 s on 4 vCPUs (AMD EPYC).", "r²SCAN single point with band energies, 6 runs (10 atoms, 256 k-points): from 13 s (bands at 115 k-points) to 34 s (bands at 693 k-points) on 16 vCPUs (AMD EPYC), summing to 2.4 min.", "BoltzTraP2, band interpolation and Boltzmann transport, 4 runs (10 atoms, 7 bands): from 9 s (50 irreducible k-points) to 14 s (693 irreducible k-points) on 4 vCPUs (AMD EPYC), summing to 46 s.", "Together these used 43 vCPU-minutes."]}}